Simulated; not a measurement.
{"material": "amorphous SiO₂/largely crystalline HfO₂ with an oxide layer of 75% Ti and 25% Ga", "family": "dipole layers between amorphous silica and largely crystalline hafnia", "design": {"dopant": "Ga", "codopant": "Ti", "share": 75}, "added_cations_1e14_per_cm2": {"Ga": 1.81, "Ti": 5.44}, "method": "Learned potentials made this structure. NEP89 quenched the two films, and PET-MAD relaxed them, and then, with every mass set to 25 u, melted the middle of the stack at 5000 K, held it at 3200 K for 4.5 ps, cooled it to 1400 K in 9 ps and then to 100 K, and relaxed it. r²SCAN at 500 eV (PAW, Γ point, dipole correction) then relaxed it for up to 12 steps, towards 0.12 eV/Å. Atoms tagged 0 stayed where the potentials put them, and those tagged 2 moved as one body. The undoped stacks' and crystalline oxides' values were calculated beforehand in the DFT code, with the same PAW files. A threshold shift is the vacuum step of a blank, which is the same stack with a layer of HfO₂, less this stack's.", "check_against_measurements": "This method missed its check: for six elements, differences between mean shifts were 0.32 V off, where 0.25 was allowed and predicting no change gives 0.44. That supports a large change's direction, and not its size. The other quantities are unchecked. No measured shift was compared for Ga. Measured with Ti alone, in other stacks: about +0.25 V for 1 nm of its oxide (Maeng et al., Applied Physics Letters 96, 082905, 2010).", "limits": "There is no silicon channel, gate metal or fixed charge, and the layer was put at the interface by hand. The potentials have no explicit long-range electrostatics. PET-MAD's energies favour large dipoles more than r²SCAN's do, so it probably exaggerates differences between layers. The slab's free faces can set its gap. The melt's height is fixed by an assumed volume for each oxide, which the added thickness mostly repeats.", "note": "This is one small glass. Its step scatters from glass to glass by 0.6 to 1.2 V, depending on the layer, so only the mean of many is a prediction. A state's shares are as the DFT code divides it among the atoms, and another division would give other shares.", "zero_of_the_shifts": "The blank only adds HfO₂ to HfO₂, which should shift nothing, yet its vacuum step lies 0.26 ± 0.05 V from that of the stack with no layer, for an unknown cause. So the zero of these shifts is unsure by about that much, and those from the blank were mostly more negative than the measured ones.", "threshold_shift_of_all_cells_V": {"mean": 0.003, "standard_error": 0.065, "cells": 126, "mean_from_the_stack_with_no_layer": 0.259}, "r2SCAN": {"vacuum_step_hafnia_less_silica_eV": -2.525, "slab_gap_eV": 3.08, "highest_filled_state_shares": {"O": 0.94, "Si": 0.02, "Hf": 0.02, "Ti": 0.01, "Ga": 0.01}, "lowest_empty_state_shares": {"O": 0.21, "Si": 0.0, "Hf": 0.03, "Ti": 0.75, "Ga": 0.0}, "threshold_shift_V": 1.777, "largest_force_left_eV_per_angstrom": 0.077, "dopants": {"Ga": {"effective_coordination_number": 3.82, "oxygen_bond_angstrom": 1.84, "share_of_its_oxygens_on_Si": 0.5, "share_of_its_oxygens_on_Hf": 0.25}, "Ti": {"effective_coordination_number": 4.36, "oxygen_bond_angstrom": 1.875, "share_of_its_oxygens_on_Si": 0.32, "share_of_its_oxygens_on_Hf": 0.5}}, "Si_O_Si_bridges": 40, "oxygens_on_one_Si": 16, "O_O_bonds": 0}, "structure_from_the_learned_potentials": {"cell_angstrom": [10.5, 10.5, 28.0], "elements": "O Si Si O Si Si O O O O O O O O Si Si O Si O O Si O Si O O O O O O O O O Si Si Si Si O Si O O O O O O O O O Si Si Si O O Si O Si Si Si O O Si O Si O O O O O O O O Si O O O O Hf O Hf Hf O O Hf O O Hf O O O O O O O O O Hf O O O O Hf Hf O Hf Hf Hf O O Hf O Hf O O Hf Hf Hf O Hf O Hf Hf O Hf O O O O O O O O O O O O Hf O O Hf O O Hf Hf O O O Ti O O O Ga O O O Ga O Ti O Ti O Ti O O Ti O Ti O O", "tags": "00111101010010011110101010000111100000111001111110000100010111100000100121211221211121122222111212121221122221222221121211111112212111122221121211111111111111111111111", "positions_angstrom": [[3.792, 8.636, 7.388], [7.759, 6.128, 5.655], [9.763, 1.144, 9.183], [6.569, 10.327, 9.597], [0.037, 8.707, 8.664], [1.629, 7.874, 11.222], [2.529, 9.743, 5.458], [4.18, 5.212, 9.6], [0.84, 8.974, 7.262], [9.604, 7.386, 8.663], [9.82, 1.981, 7.79], [0.315, 0.647, 5.77], [0.535, 1.262, 10.19], [5.934, 2.507, 5.364], [5.158, 8.145, 8.129], [6.857, 9.767, 11.144], [8.316, 3.704, 11.888], [3.168, 1.217, 8.816], [4.915, 6.712, 11.777], [5.305, 6.587, 7.746], [8.794, 0.082, 14.777], [7.894, 6.068, 7.266], [3.802, 5.761, 11.079], [7.062, 10.428, 5.318], [6.029, 2.317, 10.007], [6.581, 5.103, 5.206], [7.075, 1.338, 7.516], [5.059, 8.904, 5.081], [7.426, 7.683, 5.246], [4.779, 8.326, 9.675], [2.908, 8.776, 11.68], [8.584, 1.893, 9.985], [9.454, 4.533, 10.955], [0.003, 4.905, 5.793], [1.467, 10.311, 6.543], [2.9, 5.617, 5.588], [6.392, 8.9, 7.386], [5.436, 4.038, 5.672], [3.762, 4.446, 12.018], [3.9, 3.609, 14.833], [5.854, 2.477, 13.005], [0.161, 3.307, 5.64], [8.515, 2.015, 5.467], [9.288, 5.848, 11.894], [8.839, 6.836, 14.095], [9.016, 7.487, 16.682], [2.617, 2.553, 9.608], [6.28, 1.899, 14.499], [6.096, 1.194, 8.8], [7.073, 1.446, 5.898], [10.377, 5.223, 7.392], [4.625, 1.343, 8.096], [3.629, 8.592, 5.752], [8.87, 4.91, 9.5], [6.535, 8.962, 5.747], [9.963, 1.967, 6.17], [4.356, 5.309, 8.011], [2.122, 2.207, 12.205], [9.2, 5.596, 5.072], [1.428, 2.488, 10.764], [3.436, 0.103, 9.967], [4.089, 9.35, 10.759], [9.622, 10.041, 8.929], [1.372, 5.433, 5.12], [4.016, 4.548, 5.0], [2.956, 5.472, 7.213], [5.168, 4.098, 7.287], [2.117, 0.875, 7.617], [1.106, 6.824, 15.495], [3.246, 7.139, 5.18], [9.157, 5.873, 8.245], [6.504, 3.03, 15.691], [4.196, 7.364, 23.0], [2.311, 6.399, 11.008], [0.699, 10.178, 22.955], [2.135, 2.459, 18.22], [4.254, 9.365, 19.395], [0.698, 3.558, 21.465], [4.199, 8.81, 21.478], [0.604, 3.494, 19.309], [5.95, 4.973, 20.983], [10.039, 2.906, 15.857], [5.688, 9.142, 17.033], [1.092, 0.923, 19.037], [4.198, 3.557, 21.467], [10.008, 1.036, 15.306], [9.466, 4.309, 14.424], [5.95, 10.223, 20.993], [0.698, 4.923, 22.94], [7.696, 10.177, 22.954], [7.7, 4.924, 22.94], [2.448, 4.972, 20.984], [8.212, 6.343, 18.987], [4.144, 6.492, 14.799], [2.364, 9.68, 18.798], [7.696, 2.12, 22.996], [7.735, 1.273, 14.353], [7.696, 7.364, 22.998], [9.296, 9.641, 13.627], [5.947, 6.219, 22.57], [6.127, 10.078, 18.879], [4.196, 2.118, 22.998], [0.698, 8.811, 21.48], [3.816, 2.89, 13.052], [6.901, 2.564, 17.773], [2.449, 2.443, 21.182], [9.448, 7.697, 21.188], [7.698, 8.81, 21.478], [9.447, 10.223, 20.998], [6.27, 5.727, 18.824], [5.947, 7.696, 21.187], [2.447, 10.224, 20.995], [9.447, 6.218, 22.57], [9.446, 0.976, 22.579], [2.448, 6.219, 22.57], [9.02, 2.371, 17.546], [9.585, 4.776, 18.809], [0.698, 2.12, 22.994], [9.535, 0.872, 19.037], [5.947, 0.972, 22.576], [7.94, 9.758, 15.891], [9.482, 7.964, 18.643], [0.441, 6.265, 18.802], [1.339, 3.018, 16.541], [2.512, 7.845, 17.804], [7.638, 8.811, 19.355], [7.495, 1.118, 19.196], [9.447, 2.444, 21.184], [4.202, 10.176, 22.952], [7.795, 8.483, 11.401], [4.199, 4.923, 22.94], [7.636, 3.876, 19.283], [0.457, 7.905, 12.274], [0.69, 8.777, 19.473], [2.711, 5.834, 18.854], [9.449, 4.972, 20.982], [5.946, 2.444, 21.183], [7.697, 3.559, 21.465], [2.448, 7.698, 21.188], [5.631, 4.162, 17.735], [5.079, 4.899, 15.82], [2.448, 0.974, 22.577], [3.4, 9.04, 15.615], [0.698, 7.364, 22.999], [5.328, 9.682, 11.751], [8.276, 5.15, 13.368], [1.16, 8.477, 9.788], [3.017, 0.591, 17.42], [5.53, 1.111, 17.629], [9.202, 8.171, 12.59], [9.612, 4.849, 16.798], [3.338, 5.589, 16.928], [6.491, 5.322, 13.992], [5.407, 6.855, 13.486], [3.359, 3.782, 19.001], [9.88, 6.312, 15.593], [4.477, 6.454, 19.322], [7.008, 8.173, 16.005], [6.358, 8.14, 14.382], [4.405, 10.375, 16.273], [9.541, 9.876, 17.942], [5.015, 0.911, 14.867], [7.331, 2.176, 11.264], [7.5, 0.542, 11.917], [2.823, 7.265, 16.015], [6.327, 6.467, 16.841], [0.394, 3.786, 10.867]]}, "structure_after_r2SCAN": {"cell_angstrom": [10.5, 10.5, 28.0], "elements": "O Si Si O Si Si O O O O O O O O Si Si O Si O O Si O Si O O O O O O O O O Si Si Si Si O Si O O O O O O O O O Si Si Si O O Si O Si Si Si O O Si O Si O O O O O O O O Si O O O O Hf O Hf Hf O O Hf O O Hf O O O O O O O O O Hf O O O O Hf Hf O Hf Hf Hf O O Hf O Hf O O Hf Hf Hf O Hf O Hf Hf O Hf O O O O O O O O O O O O Hf O O Hf O O Hf Hf O O O Ti O O O Ga O O O Ga O Ti O Ti O Ti O O Ti O Ti O O", "tags": "00111101010010011110101010000111100000111001111110000100010111100000100121211221211121122222111212121221122221222221121211111112212111122221121211111111111111111111111", "positions_angstrom": [[3.792, 8.636, 7.388], [7.759, 6.128, 5.655], [9.781, 1.137, 9.178], [6.539, 10.4, 9.628], [0.035, 8.706, 8.656], [1.625, 7.901, 11.202], [2.529, 9.743, 5.458], [4.157, 5.187, 9.591], [0.84, 8.974, 7.262], [9.609, 7.377, 8.688], [9.82, 1.981, 7.79], [0.315, 0.647, 5.77], [0.56, 1.268, 10.175], [5.934, 2.507, 5.364], [5.158, 8.145, 8.129], [6.808, 9.859, 11.172], [8.331, 3.777, 11.851], [3.166, 1.231, 8.806], [4.926, 6.733, 11.666], [5.305, 6.587, 7.746], [8.914, 0.3, 14.641], [7.894, 6.068, 7.266], [3.78, 5.778, 11.046], [7.062, 10.428, 5.318], [6.054, 2.419, 9.946], [6.581, 5.103, 5.206], [7.075, 1.338, 7.516], [5.059, 8.904, 5.081], [7.426, 7.683, 5.246], [4.776, 8.367, 9.664], [2.902, 8.789, 11.678], [8.604, 1.847, 10.02], [9.484, 4.554, 10.909], [0.003, 4.905, 5.793], [1.467, 10.311, 6.543], [2.9, 5.617, 5.588], [6.392, 8.9, 7.386], [5.436, 4.038, 5.672], [3.727, 4.493, 12.022], [3.911, 3.731, 14.782], [5.929, 2.71, 12.92], [0.161, 3.307, 5.64], [8.515, 2.015, 5.467], [9.323, 5.922, 11.772], [8.831, 7.026, 13.957], [9.025, 7.689, 16.522], [2.624, 2.582, 9.576], [6.399, 2.128, 14.386], [6.093, 1.244, 8.79], [7.073, 1.446, 5.898], [10.377, 5.223, 7.392], [4.625, 1.343, 8.096], [3.629, 8.592, 5.752], [8.859, 4.868, 9.46], [6.535, 8.962, 5.747], [9.963, 1.967, 6.17], [4.356, 5.309, 8.011], [2.162, 2.227, 12.175], [9.2, 5.596, 5.072], [1.451, 2.5, 10.74], [3.419, 0.139, 9.983], [4.069, 9.37, 10.744], [9.622, 10.038, 8.927], [1.372, 5.433, 5.12], [4.016, 4.548, 5.0], [2.956, 5.472, 7.213], [5.168, 4.098, 7.287], [2.117, 0.875, 7.617], [1.104, 6.997, 15.345], [3.246, 7.139, 5.18], [9.157, 5.873, 8.245], [6.529, 3.257, 15.584], [4.185, 7.574, 22.82], [2.292, 6.423, 10.986], [0.688, 10.388, 22.775], [2.105, 2.662, 18.016], [4.24, 9.584, 19.214], [0.687, 3.768, 21.285], [4.188, 9.02, 21.298], [0.568, 3.674, 19.139], [5.939, 5.183, 20.804], [9.979, 3.058, 15.664], [5.715, 9.38, 16.858], [1.077, 1.121, 18.846], [4.186, 3.767, 21.287], [10.171, 1.149, 15.234], [9.479, 4.499, 14.26], [5.939, 10.433, 20.814], [0.686, 5.134, 22.76], [7.685, 10.387, 22.774], [7.689, 5.134, 22.76], [2.437, 5.182, 20.804], [8.218, 6.551, 18.828], [4.135, 6.669, 14.638], [2.355, 9.893, 18.601], [7.684, 2.33, 22.816], [7.934, 1.633, 14.329], [7.684, 7.574, 22.819], [9.39, 9.922, 13.43], [5.936, 6.43, 22.39], [6.12, 10.3, 18.715], [4.185, 2.328, 22.818], [0.687, 9.021, 21.3], [3.84, 2.932, 13.032], [6.881, 2.787, 17.643], [2.438, 2.653, 21.003], [9.437, 7.907, 21.008], [7.687, 9.021, 21.299], [9.436, 10.434, 20.818], [6.261, 5.97, 18.664], [5.936, 7.907, 21.007], [2.436, 10.434, 20.816], [9.436, 6.428, 22.39], [9.435, 1.186, 22.399], [2.436, 6.429, 22.39], [8.976, 2.554, 17.363], [9.577, 4.981, 18.624], [0.687, 2.33, 22.815], [9.522, 1.094, 18.861], [5.936, 1.182, 22.397], [7.982, 9.954, 15.666], [9.476, 8.171, 18.474], [0.433, 6.464, 18.614], [1.256, 3.257, 16.382], [2.506, 8.052, 17.628], [7.605, 9.005, 19.182], [7.485, 1.327, 19.056], [9.436, 2.655, 21.005], [4.191, 10.386, 22.772], [7.784, 8.598, 11.395], [4.188, 5.133, 22.76], [7.644, 4.084, 19.13], [0.454, 7.948, 12.257], [0.692, 8.979, 19.293], [2.7, 6.059, 18.68], [9.437, 5.182, 20.803], [5.935, 2.654, 21.004], [7.685, 3.769, 21.286], [2.437, 7.908, 21.008], [5.627, 4.398, 17.603], [5.076, 5.087, 15.673], [2.436, 1.184, 22.398], [3.435, 9.245, 15.445], [0.687, 7.574, 22.819], [5.286, 9.688, 11.766], [8.274, 5.319, 13.225], [1.169, 8.506, 9.773], [3.014, 0.8, 17.229], [5.514, 1.328, 17.482], [9.228, 8.367, 12.53], [9.559, 5.036, 16.621], [3.345, 5.816, 16.766], [6.495, 5.51, 13.896], [5.418, 7.029, 13.345], [3.312, 3.99, 18.797], [9.883, 6.492, 15.442], [4.458, 6.672, 19.168], [7.031, 8.376, 15.845], [6.358, 8.316, 14.242], [4.437, 10.58, 16.098], [9.503, 10.082, 17.792], [5.156, 1.092, 14.706], [7.327, 2.263, 11.227], [7.344, 0.65, 11.995], [2.832, 7.464, 15.838], [6.319, 6.713, 16.707], [0.416, 3.796, 10.856]]}, "run_times": ["melt and quench of 2 cells with the learned potential PET-MAD, 64 runs (167 atoms): 2,525 to 5,817 s each on 4 vCPUs (AMD EPYC, Intel Xeon).", "r²SCAN relaxation, 128 runs (167 atoms): 104 to 1,191 s each on 16 vCPUs (AMD EPYC, Intel Xeon).", "HSE06 single point, 4 runs (167 atoms): 773 to 1,158 s each on 16 vCPUs (Intel Xeon)."]}